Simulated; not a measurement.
{"formula": "Mg3NbRh4", "space_group": "Pmmm", "property": "orbital make-up of the electronic states", "method": {"name": "r²SCAN, with Löwdin's projections of the states", "program": "our DFT code", "known_error": "In our tests on 61 crystals, our DFT code and VASP agreed within 0.05 eV on a centre and 1 point on a share nine times in ten, but another choice of orbitals often changes a share by 10 to 60% of itself, and typically moves a centre by 0.1 eV, or by 0.3 for an early metal's d and 0.7 for a metal's p."}, "notes": ["Our DFT code projects the states on free atoms' orbitals, made orthogonal by Löwdin's method, and our own script averages over energy, so counts and shares are approximate.", "A shell's centre is the mean energy of the middle 80% of its filled states, over all its element's atoms, and its marks are the means around their 10% and 90% points. Its count includes its share of the bonds, so a formally empty shell has one too.", "Energies are from the Fermi level, and states are counted down to −12 eV, or −17 for Nb 4d. A shell may have gaps between its marks, so its centre is a mean and needn't be a level. Weight in a distant band can pull a mark far out, and the centre too.", "Densities of states are of both spins, and are converged to about 5%, except beside narrow peaks and in dips. Those at the Fermi level are averaged over about 0.1 eV, so beside a steep edge they take in its tail.", "The rest of the states lies in shells that aren't named, such as most elements' outer s, or in no orbital, as between the atoms. Most metals' empty p shells aren't projected on, so their neighbours' counts and shares take in part of that weight."], "structure": {"cell": {"a": 3.186, "b": 4.399, "c": 8.65}, "sites": [["Mg", "1a", 0, 0, 0], ["Mg", "2r", 0, 0.5, 0.2426], ["Nb", "1c", 0, 0, 0.5], ["Rh", "1f", 0.5, 0.5, 0], ["Rh", "1h", 0.5, 0.5, 0.5], ["Rh", "2s", 0.5, 0, 0.2647]], "relaxed_in": "r²SCAN", "starting_structure": "a calculated one from the Alexandria database"}, "values": {"filled_shells": {"Nb 4d": {"electrons_per_atom": 4.1, "centre_eV": -3.51, "lower_mark_eV": -5.0, "upper_mark_eV": -1.0}, "Rh 4d": {"electrons_per_atom": 8.6, "centre_eV": -2.48, "lower_mark_eV": -4.2, "upper_mark_eV": -1.0}}, "states_at_the_fermi_level_per_eV_per_atom": 0.38, "mean_states_per_eV_per_atom_in_ranges_from_the_fermi_level": {"−1.5 to 0 eV": 0.84, "−0.3 to 0 eV": 0.42, "0 to 0.3 eV": 0.31, "0 to 1.5 eV": 0.56}, "shares_at_the_fermi_level_percent": {"Rh 4d": 47, "Nb 4d": 21, "the rest": 32}, "states_at_the_fermi_level_per_eV_per_atom_of_its_element": {"Nb 4d": 0.64, "Rh 4d": 0.36}}, "ground_state": {"method": "r²SCAN", "program": "our DFT code", "energy_above_hull_meV_per_atom": 34, "magnetic_order": "none"}, "notes_on_the_results": {"notes": ["Within 1.5 eV of the Fermi level the density of states, per eV and atom and averaged over about 0.1 eV, is highest (1.93) at the lower end of that range. Within 1.5 eV of the Fermi level it is lowest (0.17) at +0.40 eV.", "The remaining notes are on the crystal's structure and ground state.", "The crystal lies 34 meV per atom above another structure of this formula, one built by analogy with a form of Mg₃Rh₄As, in space group I4/mmm."]}, "run_times": {"this_property": ["Our DFT code, r²SCAN single point with density of states (8 atoms, 352 k-points, 2,520-point k-mesh for the density of states): 18 s on 16 vCPUs (AMD EPYC)."]}}